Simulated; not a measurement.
{"formula": "K2Br3F6", "space_group": "C2/c", "property": "Bader charges", "method": {"name": "r²SCAN, with Bader's analysis of the density", "program": "our DFT code", "known_error": "In our tests on over 100 crystals, our DFT code's and VASP's mean charges of an element differed by 0.01 e in the median, and by about 0.3 e at most, in perchlorates, where our DFT code's match a calculation with all the electrons."}, "notes": ["A Bader charge is not an oxidation state: in a salt it's usually smaller, and in an alloy it also counts how the atoms share the space.", "Our own script averages the atoms' charges, and gives any maximum of the density on a bond between two like atoms of a non-metal or metalloid to those atoms.", "Electrons between the atoms, as in an electride, count as an atom's unless the density has a maximum there."], "caution": "The crystal's structure or ground state is in some doubt; see the notes after the results.", "values": {"mean_charges_e": {"K": 0.92, "Br": 0.65, "F": -0.63}, "mean_basin_volumes_Å3": {"K": 20.0, "Br": 29.4, "F": 17.3}}, "structure": {"cell": {"a": 9.563, "b": 7.99, "c": 13.88, "beta": 106.09}, "sites": [["K", "8f", 0.0361, 0.2505, 0.4881], ["Br", "4e", 0, 0.5402, 0.25], ["Br", "8f", 0.1683, 0.0528, 0.2571], ["F", "8f", 0.0487, 0.4619, 0.895], ["F", "8f", 0.1113, -0.0037, 0.1159], ["F", "8f", 0.2211, 0.1126, 0.3976]], "relaxed_in": "r²SCAN", "starting_structure": "a calculated one from the Alexandria database"}, "ground_state": {"method": "r²SCAN", "program": "our DFT code", "energy_above_hull_meV_per_atom": 63, "magnetic_order": "none"}, "notes_on_the_results": {"notes": ["The basins leave out 9% of the cell, where the density is under 0.001 electrons per bohr³.", "The remaining notes are on the crystal's structure and ground state.", "The ground state's Fermi level lies about 0.3 eV below a gap of about 2.3 eV, with 2 holes between them for every 22 atoms.", "In our runs, under 1% of the halogen-rich crystals that began from a measured structure were metals without moments. So the real crystal may distort, split its valences or take moments, and have a gap, though HSE06 seldom opened one in such a metal's own structure."]}, "run_times": {"this_property": ["Our DFT code, r²SCAN single point with Bader charges (22 atoms, 180 k-points): 19 s on 16 vCPUs (Intel Xeon)."]}}